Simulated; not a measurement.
{"formula": "BaCoGe3", "space_group": "I4mm", "property": "magnetic ground state among collinear orders", "method": {"name": "r²SCAN", "program": "dft", "known_error": "On metals of V to Ni other than oxides and halides in our tests, it told rightly whether a magnet has a net moment or is an antiferromagnet in 82 of 96, made strong magnets' net moments 14% too large on average, and gave moments to 13 of 22 that have no magnetic order. Its competing phases and elements may have used any of our builds. Put on one zero, their energies agreed within 0.13 meV per atom in nine of ten, but about one magnetic run in fifty ended in another state."}, "notes": ["The moments are spins alone, and a site's is that within a sphere whose radius is about 0.4 of its atom's shortest bond.", "r²SCAN puts the magnetic metals Cr, Fe and Co too low in energy beside many of their compounds, so one that has been made can seem unstable, most of all where that element is among its competing phases.", "Plain r²SCAN's moments in the antiferromagnetic metals that we tested were about right where the measured ones are large, but 1 to 2 μB too high where those are about 2 μB or less. Plain r²SCAN also gives moments, small or large, to many metals that have no magnetic order."], "caution": "Some of these results are doubtful; see the notes after them.", "structure": {"cell": {"a": 4.467, "c": 10.113}, "sites": [["Ba", "2a", 0, 0, 0], ["Co", "2a", 0, 0, 0.3476], ["Ge", "2a", 0, 0, 0.5874], ["Ge", "4b", 0, 0.5, 0.2518]], "relaxed_in": "r²SCAN", "starting_structure": "a calculated one from the Open Quantum Materials Database"}, "values": {"magnetic_order": "antiferromagnetic", "kind_of_order_is_decided_in_this_method": true, "net_moment_μB_per_formula_unit": 0.0, "site_moments_μB": {"Co": [0.84, -0.84]}, "list_of_orders": [{"order": "the ground state's order (spins opposed in all of the Co–Co pairs at 4.46 Å)", "energy_meV_per_magnetic_atom": -0.1}, {"order": "no moments", "energy_meV_per_magnetic_atom": 0}]}, "ground_state": {"method": "r²SCAN", "program": "dft", "energy_above_hull_meV_per_atom": 120}, "notes_on_the_results": {"notes": ["By their coarse meshes of k-points, the list's energies can be several meV off.", "Spins are opposed in all of the Co–Co pairs at 4.47 Å and in half at 5.96 Å. The spins form alternating (110) layers, 3.2 Å apart. Only some starts reach its moments, and DFT often gives such a metal moments that the real one lacks, so this one's may not be real.", "This is the lowest state found from seven collinear starts. The list's distances and energies, per Co, are from rougher runs with fewer k-points, on the structure relaxed from parallel spins. With the two compared states relaxed and with the full k-points, this state lies 8.0 meV per Co below the state without moments."]}}